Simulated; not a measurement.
{"formula": "La3CuSiSe7", "space_group": "P6_3", "property": "Seebeck coefficient against doping and temperature", "of": {"carriers": "electrons"}, "method": {"name": "Boltzmann equation at a constant relaxation time, on HSE06's bands with spin–orbit coupling, as our own script fitted them to its levels and r²SCAN's", "program": "The DFT code and BoltzTraP2 26.3.1", "known_error": "In our only tests with gaps over 1 eV in r²SCAN, on three oxides and TiCoSb, whose gaps reach 2.2 eV, it fell short of all 14 measured coefficients, typically by a third. Our checks add no k-points between the lines that a note describes, so a value can occasionally be off by several times what they show, above all where many bands cross near an edge, as in a supercell."}, "notes": ["Each mass is that of one parabolic band with as many electrons and the same conductivity or Seebeck coefficient.", "The values without an axis are for grains of all orientations side by side.", "While one sign of carrier conducts, the coefficient depends on how the relaxation time changes with energy, and not on its length. The second set of values has scattering in proportion to the density of states, which in doped crystals missed measurements by more, nearly always falling short, and sometimes had the wrong sign.", "The highest power factor is sought among the dopings of 10¹⁷ to 10²¹ per cm³ that give the coefficient the carriers' own sign, and leave the Fermi level within 0.5 eV of the gap.", "Doping only moves the Fermi level in the static crystal's bands, which is crude at 10²¹ per cm³. Phonon drag and polarons are left out, and whether the crystal can be so doped or so heated isn't calculated.", "The remaining notes are on the crystal's structure and ground state.", "r²SCAN+rVV10 puts Cu's and Ag's filled d levels too high, so such a compound's gap is typically 0.6 to 1.1 eV too narrow, and can close."], "structure": {"cell": {"a": 10.713, "c": 6.099}, "sites": [["La", "6c", 0.1281, 0.3565, 0], ["Cu", "2a", 0, 0, 0.4748], ["Si", "2b", "1/3", "2/3", 0.5874], ["Se", "2b", "1/3", "2/3", 0.2191], ["Se", "6c", 0.0899, 0.2516, 0.4855], ["Se", "6c", 0.1079, 0.5837, 0.7292]], "relaxed_in": "r²SCAN+rVV10", "starting_structure": "a calculated one from the Materials Project"}, "values": {"net_doping_per_cm3": [1e+18, 1e+19, 1e+20, 1e+21], "seebeck_coefficient_microvolt_per_K": {"300 K": [-501, -305, -128, -17], "600 K": [-581, -383, -190, -32], "900 K": [-621, -422, -226, -50]}, "seebeck_coefficient_with_scattering_by_density_of_states_microvolt_per_K": {"300 K": [-449, -254, -92, -22], "600 K": [-546, -349, -167, -27], "900 K": [-598, -401, -210, -32]}, "seebeck_coefficient_by_axis_microvolt_per_K": {"a": {"300 K": [-492, -296, -119, -6], "600 K": [-569, -371, -178, -15], "900 K": [-606, -408, -212, -32]}, "c": {"300 K": [-513, -318, -140, -24], "600 K": [-595, -397, -204, -43], "900 K": [-636, -437, -241, -62]}}, "conductivity_over_relaxation_time_1e18_per_ohm_m_s": {"300 K": [0.04, 0.39, 3.7, 24], "600 K": [0.035, 0.34, 3.3, 23], "900 K": [0.031, 0.31, 3.0, 22]}, "conductivity_over_relaxation_time_by_axis_1e18_per_ohm_m_s": {"a": {"300 K": [0.035, 0.35, 3.0, 15], "600 K": [0.028, 0.28, 2.6, 14], "900 K": [0.024, 0.24, 2.2, 13]}, "c": {"300 K": [0.049, 0.49, 4.9, 43], "600 K": [0.047, 0.47, 4.7, 42], "900 K": [0.046, 0.46, 4.5, 39]}}, "fermi_level_above_the_conduction_band_bottom_eV": {"300 K": [-0.09, -0.02, 0.06, 0.35], "600 K": [-0.23, -0.11, 0.03, 0.35], "900 K": [-0.39, -0.21, -0.02, 0.33]}, "conductivity_mass_in_electron_masses": {"300 K": [0.71, 0.71, 0.77, 1.2], "600 K": [0.81, 0.82, 0.86, 1.2], "900 K": [0.91, 0.91, 0.94, 1.3]}, "seebeck_mass_in_electron_masses": {"300 K": [1.1, 1.1, 1.1, 0.55], "600 K": [0.98, 0.98, 0.95, 0.53], "900 K": [0.89, 0.89, 0.86, 0.56]}, "highest_power_factor_over_relaxation_time_1e10_W_per_m_K2_s": {"300 K": 6.1, "600 K": 12, "900 K": 16}, "doping_at_that_power_factor_per_cm3": {"300 K": 7e+19, "600 K": 1e+20, "900 K": 2e+20}, "seebeck_coefficient_at_that_power_factor_microvolt_per_K": {"300 K": -149, "600 K": -169, "900 K": -176}, "gap_of_these_bands_eV": 2.15}, "ground_state": {"method": "r²SCAN+rVV10", "program": "dft", "energy_above_hull_meV_per_atom": 0, "magnetic_order": "none"}, "notes_on_the_results": {"notes": ["The bands are r²SCAN's, corrected by a fit to HSE06's own levels at 46 k-points. Near the edges the fit misses a point that is left out of it by about 10 meV, on average.", "The bands have a gap of 2.15 eV. HSE06 places f bands only roughly, so these results would be unreliable if the narrow f bands of La lay near a band edge, which this calculation doesn't tell.", "Within 0.3 eV of their bottom, the conduction bands have minima at K (2 valleys). Valleys with a barrier of under 15 meV between them count as one. Where two bands cross, the interpolation can make the crossing look like a valley.", "The sums count the calculated bands' states within 1.2 eV of the band edges, with BoltzTraP2's limit on the Fermi function's argument (fd._FD_XMAX) set to 60. For the second set, our script finds the mean squared velocity at each energy in bins of 0.005 meV, on up to eight randomly shifted k-meshes.", "BoltzTraP2 interpolated the bands from 190 k-points that symmetry leaves distinct, and misses further points near the edges by about 2 meV. The crystal's lattice planes lie up to 9.3 Å apart, so each k-point near a band edge was put on a line of 16 across the zone, at right angles to those planes. As a check, the sums were repeated with lines of half as many, with other random shifts. That changes the given tables of Seebeck coefficients and conductivities by 1% or less, with a coefficient's size taken as at least 86 μV/K and at most 500."]}, "run_times": {"this_property": ["r²SCAN single point (24 atoms, 36 k-points): 43 s on 4 vCPUs (AMD EPYC).", "r²SCAN single point (24 atoms, 96 k-points): 17 s on 16 vCPUs (AMD EPYC).", "r²SCAN single point with band energies, 2 runs (24 atoms, 36 k-points): 35 s (bands at 37 k-points) and 36 s (bands at 27 k-points) on 16 vCPUs (AMD EPYC).", "r²SCAN+SOC single point with band energies, 5 runs (24 atoms, 36 k-points): from 31 s (bands at 3 k-points) to 5.0 min (bands at 38 k-points) on 16 vCPUs, summing to 10 min.", "Gaussian-process model of a hybrid's correction to the bands, 4 runs: 1 to 3 s each on 4 vCPUs, summing to 8 s.", "HSE06+SOC single point with band energies, 7 runs (24 atoms, 12 k-points, bands at 6 k-points, light settings): 32 to 92 min each on 8 vCPUs (Intel Xeon), summing to 7.5 h.", "r²SCAN+SOC single point with band energies, 4 runs (24 atoms, 36 k-points, bands at 34 k-points): 2.5 to 7.0 min each on 16 vCPUs (Intel Xeon), summing to 17 min.", "BoltzTraP2, band interpolation and Boltzmann transport, 2 runs (24 atoms, 30 bands): 17 s (190 irreducible k-points) and 23 s (86 irreducible k-points) on 4 vCPUs (AMD EPYC).", "BoltzTraP2, band interpolation and search for valleys (24 atoms, 30 bands, 60 irreducible k-points): 3 s on 4 vCPUs (AMD EPYC).", "Together these used 67 vCPU-hours."]}}